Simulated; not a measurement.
{"formula": "In(SeO3)(OH)", "space_group": "P-1", "property": "point defect", "of": {"defect": "interstitial H"}, "method": {"name": "HSE06 supercell at one k-point, with the atoms held where r²SCAN left them after a search in PBEsol, and corrected for its size", "program": "VASP 6.6.1, with our DFT code for the band gap and the permittivities, and pydefect 0.10.1 for the correction", "known_error": "Hydrogen's levels were 0.09 eV from measured ones on average in eight semiconductors, though in wide gaps it came out deep where a shallow state is also seen."}, "notes": ["Charges from +1 to −1 were calculated, in a supercell of 84 atoms whose images lie 10.4 Å apart. There, at one mean-value k-point, away from Γ, VASP relaxed ten defect structures with PBEsol, and then, with r²SCAN, the best at each charge that the defect held. A relaxation stops, often at its first step in the second functional, once it is predicted to gain under 4 meV more in the first or 8 meV in the second, and that gain is counted. One that runs out of steps may have up to 50 meV left. The size correction (after Kumagai and Oba) uses a static permittivity of 6.8 to 9.3 by axis.", "Only its likeliest places were calculated, so a lower one may have been missed. Only the nearest neighbours are listed, so longer bonds may be left out.", "The remaining notes are on the crystal's structure and ground state.", "The gap in r²SCAN is typically 20 to 30% too narrow, by our tests."], "caution": "Some of these results are doubtful; see the notes after them.", "structure": {"cell": {"a": 5.686, "b": 8.051, "c": 8.171, "alpha": 87.96, "beta": 79.69, "gamma": 83.1}, "sites": [["In", "2i", 0.1075, 0.0211, 0.1857], ["In", "2i", 0.308, 0.6853, 0.4862], ["H", "2i", 0.1564, 0.2393, 0.3918], ["H", "2i", 0.4873, 0.0792, 0.6972], ["Se", "2i", 0.102, 0.3596, 0.765], ["Se", "2i", 0.4285, 0.7297, 0.8817], ["O", "2i", 0.0082, 0.2146, 0.3598], ["O", "2i", 0.1432, 0.1565, 0.7074], ["O", "2i", 0.151, 0.5647, 0.3056], ["O", "2i", 0.1677, 0.8656, 0.959], ["O", "2i", 0.3269, 0.4367, 0.615], ["O", "2i", 0.3549, 0.8826, 0.3148], ["O", "2i", 0.36, 0.1806, 0.0469], ["O", "2i", 0.4737, 0.7852, 0.678]], "relaxed_in": "r²SCAN", "starting_structure": "a calculated one from the Materials Project"}, "values": {"host_band_gap_eV": 5.17, "stable_charges": [1, 0, -1], "transition_levels": [{"charges": "+1/0", "above_valence_band_eV": 3.25, "below_conduction_band_eV": 1.91}, {"charges": "0/-1", "above_valence_band_eV": 3.26, "below_conduction_band_eV": 1.9}]}, "ground_state": {"method": "r²SCAN", "program": "our DFT code", "energy_above_hull_meV_per_atom": 0, "magnetic_order": "none"}, "notes_on_the_results": {"notes": ["VASP then ran HSE06 on four of the defect's structures and on the perfect cell, with the atoms held. Those are the states that were stable in r²SCAN or might become so, and the hybrid hasn't tested any other charge. The valence-band top is the perfect cell's highest level, moved by r²SCAN's step from its k-point to the true top, and the gap of 5.2 eV is HSE06's by our DFT code.", "As the Fermi level rises through the gap, the defect's charge goes from +1 to 0, then −1. (+1/0) lies 3.25 eV above the valence-band top and 1.91 eV below the conduction-band bottom. (0/−1) lies 3.26 eV above the valence-band top and 1.90 eV below the conduction-band bottom.", "Counting from the valence-band top, the study from r²SCAN's energies, in the same gap, has (+1/0) at 3.10 eV; (0/−1) at 3.20 eV.", "At a charge of +1, it has 2 O at 1.14 to 1.33 Å. At a charge of 0, with one unpaired electron and 58% of the atoms' spin on one Se, it has 1 O at 0.98 Å. At a charge of −1, it has 1 O at 0.99 Å, and one O atom has moved 1.5 Å off its site.", "In r²SCAN the lowest state at a charge of −1 came from the proton's own structure, and lies 1.17 eV below the best from the other starting structures.", "The charge 0 is stable by only 0.01 eV, which is within this method's error, so it may not be stable at all. HSE06 often makes so wide a gap too narrow, by a few tenths of an eV or, in the widest, by over 2 eV, so levels may lie further from one edge or both than is given, and one just inside the true gap may be missed.", "The remaining notes are on the crystal's structure and ground state.", "Learned potentials relaxed some other structures of this formula and put them higher, and DFT didn't calculate them, so one may still be lower."]}, "run_times": {"this_property": ["Our DFT code, r²SCAN single point (28 atoms, 32 k-points): 9 s on 16 vCPUs (AMD EPYC).", "Our DFT code, HSE06 single point (28 atoms, 18 k-points): 1.7 min on 16 vCPUs (AMD EPYC).", "Our DFT code, r²SCAN single point with band energies (28 atoms, 60 k-points, bands at 4 k-points): 10 s on 16 vCPUs (AMD EPYC).", "Our DFT code, r²SCAN DFPT Γ-point phonons, permittivity and Born charges with their ground state (28 atoms, 32 k-points, further k-points of its own for the field's response): 90 s on 16 vCPUs (AMD EPYC).", "pydefect, finite-size charge corrections, 14 runs: 2 to 3 s each on 4 vCPUs, summing to 33 s.", "Its runs, timed or not, include those on the perfect crystal, and the semilocal search for the defect's structures."]}}